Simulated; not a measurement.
{"formula": "SnP2Se6", "space_group": "R3", "property": "piezoelectric response", "method": {"name": "r²SCAN+rVV10, from the Berry phases and stresses of strained cells, the Born charges and the vibrations at Γ, at 0 K, with the response to a field in r²SCAN", "program": "dft", "known_error": "In our tests of r²SCAN on three crystals like wurtzite, d₃₃ was 2 to 20% from the measured one, and a soft crystal's coefficients, or those whose electrons' and atoms' parts largely cancel, can be much further off."}, "notes": ["The coefficients are the independent ones of one domain, in Voigt's notation, with x along a and y in the plane of a and b. e is for a held strain, and d for a free crystal. Both change sign in the inverted crystal.", "The values leave out spin–orbit coupling."], "caution": "The crystal's structure or ground state is in some doubt; see the notes after the results.", "values": {"largest_longitudinal_e_C_per_m2": 0.1, "largest_longitudinal_d_pC_per_N": 2.0, "largest_shear_d_pC_per_N": 14.2, "size_of_hydrostatic_d_pC_per_N": 0.7, "largest_longitudinal_g_mV_m_per_N": 18.7, "largest_thickness_coupling_k2_percent": 0.1, "largest_shear_thickness_coupling_k2_percent": 0.6, "largest_clamped_film_e31f_C_per_m2": 0.19, "largest_harvesting_figure_GPa": 0.27, "e_C_per_m2": {"e11": 0.03, "e14": -0.11, "e15": 0.03, "e22": -0.09, "e31": 0.0, "e33": 0.02}, "d_pC_per_N": {"d11": 0.2, "d14": -14.1, "d15": 3.3, "d22": -1.1, "d31": 0.0, "d33": 0.7}, "elastic_constants_GPa": {"C11": 71.0, "C12": 17.0, "C13": 3.2, "C33": 29.4, "C44": 7.6, "C14": -0.3, "C15": 2.6}}, "structure": {"cell": {"a": 6.359, "c": 20.079}, "sites": [["Sn", "3a", 0, 0, 0], ["P", "3a", 0, 0, 0.2758], ["P", "3a", 0, 0, 0.3876], ["Se", "9b", 0.0018, 0.6614, 0.5796], ["Se", "9b", 0.0036, 0.3362, 0.0852]], "relaxed_in": "r²SCAN+rVV10", "starting_structure": "a calculated one, made by putting other elements into a structure from the Materials Project or the Crystallography Open Database and relaxing it with the learned potential PET-OMat"}, "ground_state": {"method": "r²SCAN+rVV10", "program": "dft", "energy_above_hull_meV_per_atom": 0, "magnetic_order": "none"}, "notes_on_the_results": {"notes": ["The longitudinal e is largest in size along (x, y, z) = (0.89, 0.42, 0.17), at +0.10 C/m². Of that, +0.10 comes from the electrons with the atoms held, and 0.00 from the atoms' shifts.", "A plate's most nearly longitudinal thickness vibration has a coupling k² of up to 0.1%, with the plate's normal along (x, y, z) = (0.00, −0.69, 0.72). Along it, the static permittivity with the cell held is 10.6, and the stiffness against stretching is 33 GPa. A shear thickness vibration's k² is up to 0.6%, with the normal along (x, y, z) = (0.42, 0.60, 0.68). Its motion is along (x, y, z) = (0.80, −0.60, 0.04), with an e of 0.11 C/m² in size and a stiffness at zero field of 20.5 GPa. The static permittivity along that normal is 11.0.", "In a film that its substrate holds in the plane, the transverse coefficient e₃₁,f, which is the charge on its faces for a stretch in the plane, is up to 0.19 C/m² in size, with the film's normal along (x, y, z) = (0.90, 0.42, 0.13). With that normal, e₃₁,f is −0.19 C/m² for a stretch along (x, y, z) = (−0.42, 0.74, 0.53), against +0.06 for one across that. Of the −0.19, −0.23 comes from the electrons with the atoms held, and +0.04 from the atoms' shifts. The harvesting figure e₃₁,f²/ε is up to 0.27 GPa, with the normal along (x, y, z) = (0.89, 0.40, 0.22), where the film's relative permittivity is 14.3.", "In size, the largest longitudinal d is 2.0 pC/N, along (x, y, z) = (0.78, 0.38, 0.49). The largest voltage coefficient g of a plate with electrodes on its faces, which is d over the free crystal's permittivity, both along its normal, is 18.7 mV m/N, along (x, y, z) = (0.67, 0.33, 0.66). The largest shear coefficient of any cut is 14.2 pC/N in size, with the field along (x, y, z) = (1.00, 0.00, 0.07), and the shear in the plane normal to the field. The hydrostatic coefficient, which is the polarisation that an equal pressure on all sides gives, is 0.7 pC/N in size. For a field along the polar axis, in whichever sense gives the larger result, the least of the three principal strain coefficients is 0.0 pC/N. That is no further from zero than its error of 0.8 pC/N, so its sign isn't settled.", "The remaining notes are on the crystal's structure and ground state.", "At its size, the gap in r²SCAN+rVV10 is typically 20 to 40% too narrow, by our tests, and can be under half the real one."]}, "run_times": {"this_property": ["r²SCAN+rVV10 finite-difference Γ-point phonons with their ground state (9 atoms, 100 k-points): 71 s on 16 vCPUs (AMD EPYC).", "r²SCAN DFPT permittivity and Born charges with their ground state (9 atoms, 100 k-points, further k-points of its own for the field's response): 49 s on 16 vCPUs (AMD EPYC).", "r²SCAN+rVV10 single point with Berry-phase polarisation (9 atoms, 6×6×6 k-mesh): 22 s on 4 vCPUs (AMD EPYC).", "r²SCAN+rVV10 single point with Berry-phase polarisation, 4 runs (9 atoms, 6×6×6 k-mesh): 17 to 23 s each on 16 vCPUs (AMD EPYC), summing to 81 s.", "Together these used 55 vCPU-minutes."]}}